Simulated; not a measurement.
{"formula": "FrAmCl3", "space_group": "I4/mcm", "property": "band gap", "method": {"name": "HSE06, without phonons or spin–orbit coupling", "program": "our DFT code", "known_error": "We have no test on such magnets, and in our tests on four magnetic dioxides of actinides HSE06 missed the measured gap by 0.3 eV on average."}, "notes": ["With americium this gap may depend on the code: in our one test, of its diiodide, VASP's was 0.4 eV narrower than our DFT code's.", "Spin–orbit coupling, which is left out, splits the 5f bands of americium, and may change this gap markedly.", "HSE06 with spin–orbit coupling isn't set up here for magnets.", "The remaining notes are on the crystal's structure and ground state.", "Nearly all the compounds of Am and Fr from which the hull is built are copies of like elements' compounds, so a missing competing phase is likelier than usual.", "A partly filled 5f shell has several states in r²SCAN, and a calculation can end in one that is up to 0.1 eV per atom above the lowest, with another gap and another ranking of the magnetic orders. In our tests against measurement, r²SCAN bound trivalent americium too weakly, by about 0.8 eV for each Am atom, and tetravalent by 0.4. So it can make americium divalent where it really isn't.", "The ground state's moments on americium are the spins alone, without the orbital moments that spin–orbit coupling brings. In trivalent americium, the usual kind, the orbital moment cancels the spin, so americium may really have no moment.", "r²SCAN puts the filled 5f levels of americium too high and the empty ones too low, so the real gap may be much wider than r²SCAN's, as it was by 1.5 to 2 eV in our tests of three dioxides.", "The ground state's two gaps alone don't show whether spin–orbit coupling has inverted the bands.", "r²SCAN+rVV10 can choose the wrong magnetic order, or give one to a crystal that really has none."], "structure": {"cell": {"a": 7.824, "c": 11.344}, "sites": [["Fr", "4b", 0, 0.5, 0.25], ["Am", "4c", 0, 0, 0], ["Cl", "4a", 0, 0, 0.25], ["Cl", "8h", 0.2017, 0.7017, 0]], "relaxed_in": "r²SCAN+rVV10", "starting_structure": "a guess, made by putting other elements into another crystal's structure, with its cell estimated from like compounds, by learned potentials and a fit to DFT's volumes"}, "values": {"band_gap_eV": 1.93, "gap_type": "direct", "valence_top_at": "Γ", "conduction_bottom_at": "Γ", "least_direct_gap_eV": 1.93, "band_gap_with_spin_orbit_eV": null}, "ground_state": {"method": "r²SCAN+rVV10", "program": "our DFT code", "energy_above_hull_meV_per_atom": 13, "band_gap_eV": 0.73, "band_gap_with_spin_orbit_eV": 0.09, "magnetic_order": "ferromagnetic"}, "notes_on_the_results": {"notes": ["Both edges belong to the majority spin."]}, "run_times": {"this_property": ["Our DFT code, HSE06 single point with band energies (10 atoms, 3×3×3 k-mesh, bands at 4 k-points, spin-polarised): 3.8 min on 32 vCPUs (Intel Xeon).", "Our DFT code, PBEsol+U single point (10 atoms, 2×2×2 k-mesh, spin-polarised): 10 s on 4 vCPUs (Intel Xeon).", "Our DFT code, HSE06 single point (10 atoms, 3×3×3 k-mesh, spin-polarised): 95 s on 16 vCPUs (Intel Xeon).", "Together these used 2.5 vCPU-hours."]}}